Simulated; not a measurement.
{"formula": "Cu2PtS4", "space_group": "Imma", "property": "Bader charges", "method": {"name": "r²SCAN, with Bader's analysis of the density", "program": "our DFT code", "known_error": "In our tests on over 100 crystals, our DFT code's and VASP's mean charges of an element differed by 0.01 e in the median, and by about 0.3 e at most, in perchlorates, where our DFT code's match a calculation with all the electrons."}, "notes": ["Sites are numbered by element in the order of the structure's list, and are given only where an element's atoms differ by 0.05 e or more.", "A Bader charge is not an oxidation state: in a salt it's usually smaller, and in an alloy it also counts how the atoms share the space.", "Our own script averages the atoms' charges, and gives any maximum of the density on a bond between two like atoms of a non-metal or metalloid to those atoms.", "Electrons between the atoms, as in an electride, count as an atom's unless the density has a maximum there.", "The values leave out spin–orbit coupling."], "structure": {"cell": {"a": 6.698, "b": 6.943, "c": 10.33}, "sites": [["Cu", "4c", 0.25, 0.25, 0.25], ["Cu", "4e", 0, 0.25, 0.6518], ["Pt", "4a", 0, 0, 0], ["S", "8h", 0, 0.0228, 0.2296], ["S", "8i", 0.2438, 0.25, -0.0012]], "relaxed_in": "r²SCAN", "starting_structure": "a calculated one from the Alexandria database"}, "values": {"mean_charges_e": {"Cu": 0.68, "Pt": 0.56, "S": -0.48}, "charges_of_unlike_sites_e": {"Cu1": 0.75, "Cu2": 0.61}, "mean_basin_volumes_Å3": {"Cu": 12.0, "Pt": 15.4, "S": 20.2}}, "ground_state": {"method": "r²SCAN", "program": "our DFT code", "energy_above_hull_meV_per_atom": 43, "magnetic_order": "none"}, "run_times": {"this_property": ["Our DFT code, r²SCAN single point with Bader charges (14 atoms, 384 k-points): 10 s on 16 vCPUs (AMD EPYC)."]}}